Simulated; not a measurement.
{"formula": "TaMnIrAl", "space_group": "F-43m", "property": "refractive index and optical absorption", "method": {"name": "r²SCAN by independent particles, moved to HSE06's gap, without excitons, local fields, phonons or spin–orbit coupling", "program": "dft"}, "notes": ["The onsets share the error of HSE06's gap. In our tests on eight compounds of Cr, Fe, Co or Ni without moments, HSE06's gap was always wider than the measured one, by 0.5 to 2.3 eV, about as much as it lay above plain r²SCAN's.", "The remaining notes are on the crystal's structure and ground state.", "In an intermetallic compound, boride, carbide or silicide of a transition metal, the gap in r²SCAN can be too wide as well as too narrow."], "caution": "Some of these results are doubtful; see the notes after them.", "structure": {"cell": {"a": 6.078}, "sites": [["Ta", "4a", 0, 0, 0], ["Mn", "4c", 0.25, 0.25, 0.25], ["Ir", "4d", 0.75, 0.75, 0.75], ["Al", "4b", 0.5, 0.5, 0.5]], "relaxed_in": "r²SCAN", "starting_structure": "a calculated one from the Open Quantum Materials Database"}, "values": {"refractive_index_at_long_wavelengths": 4.38, "electronic_permittivity": 19.2, "refractive_index_at_589_nm": 5.46, "abbe_number": null, "onset_of_direct_absorption_at_1_per_μm_eV": 1.81, "onset_above_band_gap_eV": 0.85, "onset_of_direct_absorption_at_10_per_μm_eV": 2.19, "direct_absorption_at_589_nm_per_μm": 7.8, "efficiency_of_an_ideal_solar_cell_0.5_μm_thick_by_direct_absorption_percent": 12.1}, "ground_state": {"method": "r²SCAN", "program": "dft", "energy_above_hull_meV_per_atom": 0, "magnetic_order": "none"}, "notes_on_the_results": {"notes": ["The shift to HSE06's gap, of 0.83 eV, is probably set by d or f levels. It would then be false for the other transitions, and this spectrum far from the real one.", "Every transition is moved up by 0.83 eV, which makes the least direct gap 1.50 eV, as in HSE06. The band gap in HSE06 is 0.96 eV, and without phonons nothing is absorbed between the two.", "The transition across r²SCAN's least direct gap, at X, is forbidden or nearly so: its Kane energy 2|p|²/m is under 0.01 eV. The first transition at that point whose mean Kane energy is 1 eV or more lies 0.93 eV higher.", "Direct absorption that is under 1 per μm, but can still matter in a thick piece, begins at the least direct gap of 1.50 eV.", "Up to 8 eV, the mean ε₂, smoothed, has peaks of 32 at 3.4 eV and 38 at 4.0 eV.", "Light of 589 nm lies above the direct gap, so the index there is the real part of a complex one, which we haven't tested and which can change fast with the wavelength. The index rises by 0.5118 from 656 to 486 nm, for an Abbe number of 8.7, which doesn't count, since the crystal absorbs at or near those wavelengths.", "Sunlight (AM1.5G) offers 50.6 mA/cm² above the band gap of 0.96 eV, of which a film 500 nm thick on a mirror, with no reflection at its front, absorbs 20.4 by direct transitions. With only the radiative loss of a perfect absorber with that gap, a film's efficiency would be 12.1%. With so indirect a gap a real film also absorbs with a phonon's help, as silicon does, and could be far more efficient. That is as uncertain as the absorption near the edge.", "The shift exceeds the gap that it corrects, so the strength of the absorption near the edge is uncertain. If p, d or f levels of Ir form a band edge, spin–orbit coupling mixes them, which can brighten a weak or forbidden transition, though not one that parity forbids.", "Spin–orbit coupling, which is left out, narrows the least direct gap by 0.12 eV, and may move the onsets by as much."], "on_the_method": {"known_error": "In our test on pyrite, in which so large a shift was set by d levels, this method put the edge of absorption over 1 eV too high."}}, "run_times": {"this_property": ["HSE06 single point with band energies (4 atoms, 7×7×7 k-mesh, bands at 1 k-point): 12 s on 16 vCPUs (AMD EPYC).", "r²SCAN single point with independent-particle optics, 2 runs (4 atoms, 8×8×8 k-mesh): 6 s (1 k-point for the optics, 21 empty bands) and 14 s (28 empty bands) on 4 vCPUs (AMD EPYC).", "Together these used 4.5 vCPU-minutes."]}}